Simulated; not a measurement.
{"film": "RuAl", "face": "RuAl(100)", "precursor": "Ru(tmm)(CO)3", "co_reactants": ["Al(CH3)3", "H2"], "abbreviations": {"tmm": "trimethylenemethane, C4H6"}, "about": "A calculated cycle of thermal atomic layer deposition (ALD), in growth on one face of the film itself, so it says nothing of nucleation on another material. Its values are calculated, and use a measurement only where they say so. The precursor and the process may never have been tried, and volatility wasn't calculated. * marks an adsorbed species, (g) a gas and (s) a solid. Formulas show which atoms are joined, and no multiple bonds.", "caveat": "In rev-vdW-DF2's tests of this slab with Cl, CO and an adatom, a finer k-mesh than the energies' moved an energy of adsorption by up to 0.02 eV (0.9%), a wider cell (where the site was the same) by 0.02 eV (0.9%), and more held layers by 0.02 eV (1.2%), where the percentages are of those energies' mean size.", "series": ["Thermal ALD on RuAl(100) with Al(CH3)3 and then H2, in which the metal's precursor changes", "Thermal ALD on RuAl(100) from Ru(tmm)(CO)3, in which the co-reactant changes", "Thermal ALD from Ru(tmm)(CO)3 and Al(CH3)3 and then H2, in which the film or its face changes"], "conditions": "Ru(tmm)(CO)3 at 10 Pa for 2 s, then Al(CH3)3 at 100 Pa for 10 s, then H2 at 100 Pa for 10 s, each followed by 5 s in vacuum. Single Al(CH3)3 units are in equilibrium with larger molecules, which are taken to land as such units with no barrier.", "method": {"slab": "The slab was cut from the crystal at rev-vdW-DF2's lattice (a = 2.993 Å), and is 8.8 Å thick, with its lowest 57% of atoms held and Al outermost. In rev-vdW-DF2 it had the lowest surface energy of 8 endings of 5 low-index faces that aren't polar, each in its smallest cell, at chemical potentials midway between those of the film's equilibria with its two neighbouring solids.", "dft": "Plane-wave PAW DFT in our DFT code. Each adsorbed fragment and each step was calculated alone on a slab about 11 to 14 Å wide. Learned potentials proposed poses and paths, and rev-vdW-DF2 gave the structures and the adsorbates' harmonic vibrations. r²SCAN+rVV10, optB88-vdW and RPBE are single points on those. optB88-vdW is close kin to rev-vdW-DF2, so their agreement shows little. RPBE has no dispersion, and can leave a molecule unbound on those structures, which acts as a false barrier to its landing, so its kinetics means little for bulky precursors.", "network": "The steps were listed by rule: the loss of each ligand, the scissions of small fragments, chosen transfers of H and of ligands, and the ways to volatile products. A step outside that list may be faster. A metal complex or silane that any of our cycles doses is taken only in the pose in which it lands, even where a step makes it on the face. Some have a form that is lower by 0.2 to about 2 eV, so such a step can be far too slow. A larger ligand breaks down only by the one or two routes that a rough search with the learned potential PET-MAD found easiest, and takes H in one order. That choice matters: for one Ru precursor, adding other cycles' carbon fragments cut the growth 7 to 600 times, and the precursor's own deposition thousands of times. The co-reactant by itself runs on all this cycle's steps, which depend on the precursor's ligands, so its own deposit, and whether growth counts as self-limited, can differ greatly between cycles on one face.", "rates": "Harmonic transition-state theory, on the adsorbates' own modes less a saddle's lowest, with those under 50 cm⁻¹ raised to that, and ideal gases with their full entropy. There's no tunnelling, and equivalent paths count once. Diffusion and a molecule's landing in its adsorbed state are assumed to have no barrier. An atom joins or leaves a solid, with no barrier, as a bare adatom. On a flat face a lone one usually lies well above the solid, so the last ligand may leave more easily at a real step or island. A metal atom can also do so with one of the face's O, as at a kink, and in a further run with one halogen. Either can give etching, which may or may not be real. Where DFT's layers of a compound film's own elements, or of Al or Zn, gather into islands, atoms also pass straight between those and the solids, which can speed etching as well as growth, though a step's values are a lone adatom's. Other atoms first have to leave theirs.", "simulation": "Our own mean-field rate equations, with 15 sites a nm² and nothing fitted to measurements, ran from the clean face for up to 100 cycles. Residues can go on building up for thousands, so even a growth that isn't marked as still changing may later fall, or stop. By-products never return, one with a metal, Si or B but no C or H leaves no faster than its vapour pressure in that functional allows (where it isn't also a reactant, and the calculated solids and 100 Pa of O2 can make it up; RPBE's is often many powers of ten above the others', and can give false etching), and the face keeps its structure. In a cycle, residues stay on top and block the face, and a solid that their chemical potentials favour is only noted. The precursor was also run by itself, on the steps that all its cycles on this face share, and once more with its metal's carbides, nitrides, oxides and phosphides free to grow and one atomic layer of the film within reach. Any carbon of its own can also become graphite, with no barrier, in a third such run, and in no other. In those three its own O, and its N except on a nitride, are crowded as its other fragments are. No other solid has a surface of its own, so the model can miss the growth of an oxide that ends a real window. The cycles ended sooner only where they repeated exactly, or were very slow to integrate. Any others are marked as still changing if their deposit varied by over 5% plus 0.005 atoms a nm² in the last 30, unless they swing. A swing's mean can depend on the time steps. The metal and each calculated compound of the film's two elements can grow, with no barrier to nucleation or to mixing, though a bare metal atom reaches a compound only through its pure solid, and one atomic layer of the earlier film can react in each cycle, or in the whole of a reactant's run by itself. Many windows rest on that depth. Bare foreign adatoms that are under 1e-20 a site name no solid, unless the face also holds islands of them, or bare carbon chains.", "crowding": "A fragment's binding weakens as in DFT's layers of it, or of one with the same two or more atoms other than H, and steeply beyond the densest, which a small cell can make too sharp for a large ligand. Any other, and NH3, is raised by the layer's spreading pressure times its van der Waals footprint, and if it's volatile by at most its binding. Any attraction in DFT's layers is left out, unless single atoms gather into islands. A gas with a calculated vapour pressure counts as volatile above 1e-4 Pa, a sharp switch that can itself start or stop the growth. Only this cycle's own layers lend their curves, so another cycle on this face may crowd the same fragment differently. A molecule that may lie on top of the layer takes almost no room, so one that evaporates slowly can pile up past a layer. A metal complex's saddle is raised as its reactants are, and any other by the mean of its two sides. There are no hydrogen bonds between unlike species, so NH3 and H2O are hindered too much. In 5678 of our rev-vdW-DF2 calculations of a fragment or a saddle in a layer of another, made after this rule was chosen, the mean rise was 0.52 eV, and 0.80 eV by this rule, whose mean error was 0.50 eV (77% of the rises' mean size). 40% of those layers were of O, CO, Cl or F, and 75% on pure metals. A full layer can jam, since a step's products need their whole size in it, which can give a false lack of growth. Growth can be very sensitive to those sizes: making one residue 7% smaller cut one cycle's a hundredfold, and giving fragments that differ only in H their own sizes, in place of one, moved some onsets by over 200 K, in several functionals alike. The model also assumes that H crowds only H, that bare metal atoms crowd only each other, that a co-reactant's own O, N, halogen, Si, B, Al or Zn species crowd only each other (but for O beside a halide or oxide precursor), and that all the rest crowd each other. In DFT's layers those groups do crowd each other. The assumption stands in for a real layer's defects and for reactions on top of it, so the groups' amounts can add up to more than a real face holds. One further run has a single group. Where a layer was calculated in two cells, and its lone fragment binds more strongly in the wider one than in the narrower, that gain is left out, as is any smaller repulsion."}, "checks_against_measurements": ["This model missed our pass mark against published processes (70% of each outcome right, and temperatures within 50 K, better than guessing their median and 75% in order). So did an earlier version, whose cases guided its changes. It ran at its own doses, on flat faces, and is fitted to no case, but wasn't built blind to any. Growth counted, self-limited or not, at any temperature that the paper tried, unless one foreign solid stayed favoured. The figures are rev-vdW-DF2's. Its new cases are too few for a pass. Of 6 processes that grew the metal, it grew it in 3, but all of those are just old cases with one more dose. In 6 that grew an oxide or a nitride, it grew no metal, but nothing else either. For 7 precursors, its temperatures of decomposition were a mean 219 K from the published ones (42% of the absolute temperature; +162 K with its sign), or 120 K (23%; +40 K) if their carbon can become graphite, against 85 K for guessing their median. Many of the published ones are only upper bounds, and one is disputed. On the old cases, which are no test of the changes, it grew the metal in 19 of the 24 that did (RPBE in 4, and rev-vdW-DF2 in 2 if every adsorbate crowds every other), and wrongly in 3 of the 11 that didn't. It was off by 78 K (16%; +58 K) in 18 lowest reported temperatures of growth, against 47 K for guessing, and by 267 K (50%; +255 K) in 8 of decomposition, or 126 K (24%; +37 K) with graphite, against 86 K. Temperatures outside 50 to 650 °C count as those ends, and without graphite 9 of the 15 precursors didn't decompose below 650 °C. Most of the processes that grew the metal burn the ligands of Ru, Rh or Ir, and none confirms the model's growth from a chloride, or of a silicide or an aluminide.", "Against the tabulated enthalpies of 26 whole reactions of 12 precursors (halides, carbonyls and RuO₄), for each molecule of precursor, the mean absolute error was 1.57 eV (47% of the mean size) in rev-vdW-DF2, 1.59 (47%) in r²SCAN+rVV10, 1.94 (57%) in optB88-vdW and 1.76 (52%) in RPBE. Every one was too far uphill in every method, so the methods' spread doesn't show this error. VASP repeated three of them in all but RPBE, and was a further 0.05 to 0.36 eV uphill (2% to 13% of the error). In rev-vdW-DF2, 93 differences between them of over 0.3 eV (5.1 on average) were 15% off, and 95% had the right sign. So rev-vdW-DF2 missed our pass mark (0.5 eV and 15%). For 3 that burn two precursors' ligands, the mean absolute error was 5.53 eV (8.9% of the mean size) in rev-vdW-DF2, 4.46 (7.1%) in r²SCAN+rVV10, 5.67 (9.1%) in optB88-vdW and 4.88 (7.8%) in RPBE. So rev-vdW-DF2 missed our pass mark (the same).", "Against 15 barriers of small molecules on Ru, Rh, Ir and NiAl, derived from measurements (three are those of functionals that match molecular beams, one of them RPBE), the mean absolute error was 0.41 eV (46% of the mean size) in rev-vdW-DF2, 0.50 (55%) in r²SCAN+rVV10, 0.35 (39%) in optB88-vdW and 0.16 (18%) in RPBE. On average rev-vdW-DF2 put the 7 from the gas 0.56 eV (77%) too low, the 5 splittings on the surface 0.29 eV (31%) too low and the 3 recombinations 0.28 eV (22%) too high. In rev-vdW-DF2, 29 differences between them of over 0.2 eV (0.87 on average) were 58% off, and 86% had the right sign. So rev-vdW-DF2 missed our pass mark (0.2 eV and 25%, with differences under 50% off and 85% right in sign). RPBE met it. Trends between faces are barely tested. No measured case had a halogen, a precursor or a large ligand, or was on Mo or a silicide.", "Against 9 binding energies of H, O and small molecules on Ru, Rh and Ir, derived from measurements, the mean absolute error was 0.33 eV (29% of the mean size) in rev-vdW-DF2, 0.49 (43%) in r²SCAN+rVV10, 0.33 (29%) in optB88-vdW and 0.29 (25%) in RPBE. In rev-vdW-DF2, all of them were too strong. RPBE's error is mostly that of NH₃ and two alkanes, which it binds too weakly or not at all. In rev-vdW-DF2, 7 differences between them of over 0.2 eV (0.61 on average) were 25% off, and 100% had the right sign. So rev-vdW-DF2 missed our pass mark (0.2 eV and 25%, with differences under 50% off and 85% right in sign). Trends between faces are barely tested. No measured case had a halogen, a precursor or a large ligand, or was on Mo or a compound."], "this_network": {"fragments": 67, "steps": {"with a saddle": 95, "with no saddle on their lowest proposed path": 1}, "layers": 14}, "how_steps_are_given": "Each functional's list is the reaction energy and the barrier (electronic, in eV), and log10 of the rate constant per second at 200, 300 and 400 °C. All are for the bare face, and count from reactants that lie apart, so crowding changes them. A rate is the constant times each reactant's coverage, and a landing's is for one site at its dose's pressure. The bonds and the prefactor are rev-vdW-DF2's, and the prefactor goes with the electronic barrier at 300 °C. The lists of fastest steps rank only scissions, chosen transfers and desorption, and not additions or most other reverse steps, which may be faster.", "cycle": {"simulation": "rev-vdW-DF2's at 375 °C", "outcome": "unlimited growth, off the film's composition, with solid C favoured; the co-reactant by itself, from the clean face, goes on depositing its own metal", "its last cycle's balance for each Ru atom, to two figures, without traces but with side reactions, which an endless supply of gas can make huge": "Ru(tmm)(CO)3(g) + 11 Al(CH3)3(g) + 2.1 H2(g) → 0.21 Ru4Al13(s) + 0.043 RuAl2(s) + 0.12 RuAl6(s) + 7 AlH(CH3)2(g) + 0.17 CH3CCH(g) + 0.11 C2H4(g) + 1.9 C2H2(g) + 3 CO(g) + 17 CH3(g)", "route": "One closed route along that cycle's net flows, for one unit of Ru4Al13. Others run beside it, so its net reaction needn't be the balance. By rev-vdW-DF2's free energies, about 1e-2 Pa of each by-product would stop it, and the model lets none build up.", "net": {"reaction": "4 Ru(tmm)(CO)3(g) + 95/3 Al(CH3)3(g) + 16/3 H2(g) → Ru4Al13(s) + 56/3 AlH(CH3)2(g) + 8 C2H2(g) + 12 CO(g) + 173/3 CH3(g)", "electronic energy, and free energy at 200, 300 and 400 °C with each gas at 1 bar, in eV": {"rev-vdW-DF2": [131.01, 85.82, 77.91, 70.08], "r²SCAN+rVV10": [123.27, 78.08, 70.17, 62.34], "optB88-vdW": [129.63, 84.44, 76.53, 68.7], "RPBE": [121.11, 75.91, 68.01, 60.17]}, "agreement": "The functionals agree on the sign at 300 °C, where they differ by up to 9.90 eV, or 14% of its mean size.", "by_other_methods": {"about": "Enthalpy at 298 K, partly from measurement. The gases and the solid's free atoms are in each method, in Gaussians, with rev-vdW-DF2's vibrations. The atoms condense by their elements' measured enthalpies of sublimation (CRC Handbook, 2000), and a compound forms from its elements in rev-vdW-DF2. It has no spin–orbit coupling, whose lowering of a heavy atom would put deposition further downhill. No rate or simulation uses it. Against the tabulated enthalpies of 12 reductions of gaseous halides and oxides by H₂, the mean absolute error was 0.46 eV (20% of the mean size) in ωB97M-V, 0.55 (23%) in ωB97M(2) and 0.35 (15%) in CCSD(T). So ωB97M-V missed our pass mark (0.5 eV and 15%). On the 26 reactions by which the slabs' methods were checked, the mean absolute error was 0.72 eV (21% of the mean size) in ωB97M-V, 0.85 (25%) in ωB97M(2) and 0.32 (9.4%) in CCSD(T). On the 3 that burn ligands, the mean absolute error was 1.68 eV (2.7% of the mean size) in ωB97M-V, 1.68 (2.7%) in ωB97M(2) and 0.32 (2.1%) in CCSD(T) (on the 1 that gave a value). No scored case had Rh or Ir.", "enthalpy_at_25_°C_eV": {"CCSD(T)": 118.64, "ωB97M-V": 121.23, "ωB97M(2)": 124.32}}}, "doses": [{"dose": "Ru(tmm)(CO)3", "sum": "4 Ru(tmm)(CO)3(g) + 13 Al* → Ru4Al13(s) + 4 tmm* + 12 CO(g)", "steps": [{"step": "Ru(tmm)(CO)3(g) → Ru(tmm)(CO)3*", "times": "4", "rev-vdW-DF2": [-1.53, 0.0, 3.7, 3.7, 3.6], "r²SCAN+rVV10": [-1.53, 0.0, 3.7, 3.7, 3.6], "optB88-vdW": [-1.71, 0.0, 3.7, 3.7, 3.6], "RPBE": [-0.26, 0.0, 1.3, 0.9, 0.7]}, {"step": "Ru(tmm)(CO)3* → Ru(CO)3* + tmm*", "times": "4", "note": "Its top is the highest of several saddles.", "rev-vdW-DF2": [-2.79, 0.27, 10.2, 10.7, 11.0], "r²SCAN+rVV10": [-2.73, 0.34, 9.4, 10.0, 10.5], "optB88-vdW": [-2.75, 0.27, 10.1, 10.6, 11.0], "RPBE": [-2.91, 0.3, 9.8, 10.4, 10.8], "bonds_at_the_saddle": "Ru–C 2.21 Å", "log10_prefactor": 13.0}, {"step": "Ru(CO)3* → Ru(CO)2* + CO*", "times": "4", "rev-vdW-DF2": [0.96, 1.55, -3.7, -0.9, 1.1], "r²SCAN+rVV10": [1.18, 1.76, -6.0, -2.8, -0.6], "optB88-vdW": [0.87, 1.52, -3.4, -0.7, 1.2], "RPBE": [0.83, 1.77, -6.1, -2.9, -0.6], "bonds_at_the_saddle": "Ru–C 3.48 Å", "log10_prefactor": 12.7}, {"step": "Ru(CO)2* + tmm* → Ru(tmm)(CO)2*", "times": "4", "rev-vdW-DF2": [0.29, 0.62, 6.4, 7.5, 8.3], "r²SCAN+rVV10": [0.16, 0.49, 7.7, 8.6, 9.2], "optB88-vdW": [0.34, 0.66, 6.0, 7.2, 8.0], "RPBE": [0.54, 0.81, 4.3, 5.8, 6.8], "bonds_at_the_saddle": "Ru–C 2.85 Å", "log10_prefactor": 13.0}, {"step": "Ru(tmm)(CO)2* → Ru(tmm)(CO)* + CO*", "times": "4", "rev-vdW-DF2": [1.07, 1.44, -3.1, -0.4, 1.4], "r²SCAN+rVV10": [1.0, 1.43, -2.9, -0.3, 1.5], "optB88-vdW": [1.14, 1.34, -2.1, 0.4, 2.1], "RPBE": [0.96, 1.56, -4.4, -1.5, 0.5], "bonds_at_the_saddle": "Ru–C 2.77 Å", "log10_prefactor": 12.2}, {"step": "Ru(tmm)(CO)* → Ru(tmm)* + CO*", "times": "4", "rev-vdW-DF2": [1.4, 1.48, -3.1, -0.4, 1.6], "r²SCAN+rVV10": [1.55, 1.55, -3.9, -1.0, 1.1], "optB88-vdW": [1.32, 1.47, -3.0, -0.3, 1.7], "RPBE": [1.22, 1.6, -4.4, -1.4, 0.7], "bonds_at_the_saddle": "Ru–C 2.44 Å", "log10_prefactor": 12.7}, {"step": "Ru(tmm)* → Ru(CH2C(CH)CH2)* + H*", "times": "4", "rev-vdW-DF2": [0.76, 1.69, -4.0, -1.1, 0.9], "r²SCAN+rVV10": [1.13, 1.81, -5.2, -2.1, 0.1], "optB88-vdW": [0.59, 1.74, -4.5, -1.5, 0.6], "RPBE": [0.82, 1.77, -4.8, -1.8, 0.3], "bonds_at_the_saddle": "C–H 1.40 Å", "log10_prefactor": 13.8}, {"step": "Ru(CH2C(CH)CH2)* → Ru* + CH2C(CH)CH2*", "times": "4", "rev-vdW-DF2": [0.09, 0.81, 4.1, 5.6, 6.6], "r²SCAN+rVV10": [0.25, 0.94, 2.7, 4.5, 5.7], "optB88-vdW": [0.0, 0.74, 4.8, 6.2, 7.2], "RPBE": [-0.03, 0.73, 4.9, 6.3, 7.2], "bonds_at_the_saddle": "Ru–C 2.73 Å", "log10_prefactor": 12.7}, {"step": "CH2C(CH)CH2* + H* → tmm*", "times": "4", "rev-vdW-DF2": [-0.74, 0.81, 4.1, 5.6, 6.7], "r²SCAN+rVV10": [-0.96, 0.63, 6.1, 7.3, 8.1], "optB88-vdW": [-0.68, 0.96, 2.6, 4.3, 5.6], "RPBE": [-0.78, 0.9, 3.2, 4.9, 6.0], "bonds_at_the_saddle": "C–H 1.42 Å", "log10_prefactor": 12.8}, {"step": "CO* → CO(g)", "times": "12", "rev-vdW-DF2": [0.86, 0.86, 6.8, 8.2, 9.2], "r²SCAN+rVV10": [0.86, 0.86, 6.7, 8.2, 9.1], "optB88-vdW": [0.88, 0.88, 6.6, 8.0, 9.0], "RPBE": [0.59, 0.59, 9.6, 10.5, 11.1], "log10_prefactor": 15.7}, {"step": "Ru* → Ru(s)", "times": "4", "reaction_energy_eV": {"rev-vdW-DF2": -1.54, "r²SCAN+rVV10": -1.83, "optB88-vdW": -1.37, "RPBE": -1.11}}, {"step": "4/13 Ru(s) + Al* → 1/13 Ru4Al13(s)", "times": "13", "reaction_energy_eV": {"rev-vdW-DF2": -1.43, "r²SCAN+rVV10": -1.78, "optB88-vdW": -1.38, "RPBE": -1.39}}]}, {"dose": "Al(CH3)3", "sum": "95/3 Al(CH3)3(g) + 4 tmm* → 56/3 AlH(CH3)2(g) + 13 Al* + 16/3 CHCC* + 173/3 CH3(g)", "steps": [{"step": "Al(CH3)3(g) → Al(CH3)3*", "times": "95/3", "rev-vdW-DF2": [-1.49, 0.0, 5.0, 4.9, 4.9], "r²SCAN+rVV10": [-1.71, 0.0, 5.0, 4.9, 4.9], "optB88-vdW": [-1.47, 0.0, 5.0, 4.9, 4.9], "RPBE": [-0.55, 0.0, 4.2, 3.4, 2.9]}, {"step": "Al(CH3)3* → Al(CH3)2* + CH3*", "times": "95/3", "rev-vdW-DF2": [0.43, 0.95, 3.7, 5.4, 6.6], "r²SCAN+rVV10": [0.63, 1.13, 1.8, 3.8, 5.3], "optB88-vdW": [0.37, 0.91, 4.1, 5.8, 6.9], "RPBE": [0.24, 0.85, 4.7, 6.3, 7.3], "bonds_at_the_saddle": "Al–C 3.68 Å", "log10_prefactor": 13.7}, {"step": "tmm* → CH2C(CH)CH2* + H*", "times": "4", "rev-vdW-DF2": [0.74, 1.56, -2.1, 0.5, 2.4], "r²SCAN+rVV10": [0.96, 1.58, -2.4, 0.3, 2.2], "optB88-vdW": [0.68, 1.64, -3.0, -0.2, 1.8], "RPBE": [0.78, 1.68, -3.4, -0.6, 1.4], "bonds_at_the_saddle": "C–H 1.42 Å", "log10_prefactor": 14.2}, {"step": "CH2C(CH)CH2* → CH2C(C)CH2* + H*", "times": "4", "rev-vdW-DF2": [0.48, 1.3, 0.2, 2.5, 4.0], "r²SCAN+rVV10": [0.59, 1.29, 0.3, 2.5, 4.1], "optB88-vdW": [0.44, 1.35, -0.3, 2.0, 3.6], "RPBE": [0.51, 1.43, -1.2, 1.3, 3.0], "bonds_at_the_saddle": "C–H 2.03 Å", "log10_prefactor": 13.9}, {"step": "CH2C(C)CH2* → CH2C(C)CH* + H*", "times": "4", "rev-vdW-DF2": [1.47, 1.87, -5.0, -1.8, 0.4], "r²SCAN+rVV10": [1.7, 1.94, -5.7, -2.4, -0.1], "optB88-vdW": [1.45, 1.94, -5.7, -2.4, -0.1], "RPBE": [1.54, 1.98, -6.2, -2.8, -0.4], "bonds_at_the_saddle": "C–H 1.60 Å", "log10_prefactor": 14.7}, {"step": "CH2C(C)CH* → CH2CC* + CH*", "times": "4", "rev-vdW-DF2": [0.21, 1.28, 1.2, 3.5, 5.1], "r²SCAN+rVV10": [0.22, 1.2, 2.0, 4.1, 5.7], "optB88-vdW": [0.18, 1.32, 0.7, 3.1, 4.7], "RPBE": [0.1, 1.27, 1.3, 3.5, 5.1], "bonds_at_the_saddle": "C–C 2.18 Å", "log10_prefactor": 14.7}, {"step": "Al(CH3)2* → Al(CH3)* + CH3*", "times": "13", "rev-vdW-DF2": [0.34, 0.6, 6.4, 7.4, 8.2], "r²SCAN+rVV10": [0.66, 0.93, 2.8, 4.5, 5.7], "optB88-vdW": [0.33, 0.55, 6.9, 7.9, 8.6], "RPBE": [0.27, 0.68, 5.5, 6.7, 7.6], "bonds_at_the_saddle": "Al–C 3.56 Å", "log10_prefactor": 12.7}, {"step": "CH2CC* → CHCC* + H*", "times": "4", "rev-vdW-DF2": [0.4, 1.36, 0.9, 3.2, 4.8], "r²SCAN+rVV10": [0.53, 1.24, 2.2, 4.2, 5.7], "optB88-vdW": [0.26, 1.41, 0.3, 2.7, 4.4], "RPBE": [0.27, 1.41, 0.4, 2.8, 4.4], "bonds_at_the_saddle": "C–H 1.52 Å", "log10_prefactor": 15.1}, {"step": "Al(CH3)* → Al* + CH3*", "times": "13", "rev-vdW-DF2": [-0.21, 0.18, 10.7, 11.0, 11.3], "r²SCAN+rVV10": [-0.04, 0.4, 8.4, 9.1, 9.6], "optB88-vdW": [-0.28, 0.11, 11.5, 11.7, 11.8], "RPBE": [-0.32, 0.21, 10.4, 10.8, 11.1], "bonds_at_the_saddle": "Al–C 2.97 Å", "log10_prefactor": 12.7}, {"step": "CH3* → CH3(g)", "times": "173/3", "rev-vdW-DF2": [2.35, 2.35, -8.4, -4.3, -1.4], "r²SCAN+rVV10": [2.12, 2.12, -5.9, -2.2, 0.3], "optB88-vdW": [2.38, 2.38, -8.7, -4.5, -1.6], "RPBE": [2.03, 2.03, -5.0, -1.5, 1.0], "log10_prefactor": 16.4}, {"step": "CH* → C* + H*", "times": "4/3", "rev-vdW-DF2": [0.53, 1.45, -1.7, 0.8, 2.7], "r²SCAN+rVV10": [0.76, 1.45, -1.7, 0.9, 2.7], "optB88-vdW": [0.42, 1.48, -2.0, 0.6, 2.5], "RPBE": [0.43, 1.62, -3.5, -0.6, 1.4], "bonds_at_the_saddle": "C–H 1.67 Å", "log10_prefactor": 13.6}, {"step": "CH* + C* → CHC*", "times": "4/3", "rev-vdW-DF2": [-0.9, 0.83, 3.8, 5.3, 6.4], "r²SCAN+rVV10": [-0.99, 0.82, 3.8, 5.4, 6.5], "optB88-vdW": [-0.88, 0.86, 3.4, 5.1, 6.2], "RPBE": [-0.83, 0.97, 2.3, 4.1, 5.4], "bonds_at_the_saddle": "C–C 2.32 Å", "log10_prefactor": 12.6}, {"step": "CHC* → C2* + H*", "times": "4/3", "rev-vdW-DF2": [0.29, 0.69, 6.6, 7.7, 8.4], "r²SCAN+rVV10": [0.27, 0.68, 6.6, 7.7, 8.5], "optB88-vdW": [0.2, 0.64, 7.1, 8.1, 8.8], "RPBE": [0.33, 0.81, 5.3, 6.6, 7.5], "bonds_at_the_saddle": "C–H 1.88 Å", "log10_prefactor": 13.7}, {"step": "Al(CH3)2* + H* → AlH(CH3)2*", "times": "56/3", "rev-vdW-DF2": [-0.85, 0.23, 10.9, 11.3, 11.6], "r²SCAN+rVV10": [-1.06, 0.22, 11.0, 11.4, 11.6], "optB88-vdW": [-0.81, 0.24, 10.8, 11.2, 11.5], "RPBE": [-0.76, 0.24, 10.8, 11.2, 11.5], "bonds_at_the_saddle": "Al–H 3.69 Å", "log10_prefactor": 13.3}, {"step": "AlH(CH3)2* → AlH(CH3)2(g)", "times": "56/3", "rev-vdW-DF2": [1.99, 1.99, -1.8, 1.7, 4.1], "r²SCAN+rVV10": [2.23, 2.23, -4.4, -0.4, 2.3], "optB88-vdW": [1.97, 1.97, -1.6, 1.9, 4.3], "RPBE": [1.28, 1.28, 5.8, 8.0, 9.5], "log10_prefactor": 19.2}, {"step": "C2* + CH* → CHCC*", "times": "4/3", "rev-vdW-DF2": [-0.93, 0.99, 1.7, 3.5, 4.8], "r²SCAN+rVV10": [-0.76, 1.1, 0.5, 2.5, 4.0], "optB88-vdW": [-1.01, 1.04, 1.1, 3.1, 4.4], "RPBE": [-1.07, 1.11, 0.4, 2.4, 3.9], "bonds_at_the_saddle": "C–C 2.02 Å", "log10_prefactor": 12.2}]}, {"dose": "H2", "sum": "16/3 CHCC* + 16/3 H2(g) → 8 C2H2(g)", "steps": [{"step": "CHCC* → C2* + CH*", "times": "16/3", "rev-vdW-DF2": [0.93, 1.91, -6.5, -3.1, -0.6], "r²SCAN+rVV10": [0.76, 1.86, -5.9, -2.6, -0.2], "optB88-vdW": [1.01, 2.05, -8.0, -4.3, -1.7], "RPBE": [1.07, 2.18, -9.3, -5.4, -2.6], "bonds_at_the_saddle": "C–C 2.02 Å", "log10_prefactor": 13.8}, {"step": "H2(g) → H2*", "times": "16/3", "rev-vdW-DF2": [-0.05, 0.0, 5.8, 5.7, 5.7], "r²SCAN+rVV10": [-0.04, 0.0, 5.8, 5.7, 5.7], "optB88-vdW": [-0.06, 0.0, 5.8, 5.7, 5.7], "RPBE": [0.01, 0.01, 5.8, 5.7, 5.7]}, {"step": "H2* → 2 H*", "times": "16/3", "rev-vdW-DF2": [-0.34, 0.86, 1.5, 2.9, 3.9], "r²SCAN+rVV10": [-0.15, 0.84, 1.6, 3.0, 4.0], "optB88-vdW": [-0.44, 0.91, 0.9, 2.4, 3.4], "RPBE": [-0.33, 0.98, 0.2, 1.8, 3.0], "bonds_at_the_saddle": "H–H 1.11 Å", "log10_prefactor": 10.4}, {"step": "CH* → C* + H*", "times": "8/3", "values": "as above"}, {"step": "C2* + H* → CHC*", "times": "16/3", "rev-vdW-DF2": [-0.29, 0.4, 8.3, 9.1, 9.6], "r²SCAN+rVV10": [-0.27, 0.42, 8.1, 8.9, 9.4], "optB88-vdW": [-0.2, 0.44, 7.9, 8.7, 9.3], "RPBE": [-0.33, 0.47, 7.5, 8.4, 9.0], "bonds_at_the_saddle": "C–H 1.88 Å", "log10_prefactor": 12.5}, {"step": "CH* + C* → CHC*", "times": "8/3", "values": "as above"}, {"step": "CHC* + H* → C2H2*", "times": "8", "rev-vdW-DF2": [-0.5, 0.52, 7.7, 8.7, 9.4], "r²SCAN+rVV10": [-0.53, 0.35, 9.5, 10.1, 10.6], "optB88-vdW": [-0.55, 0.61, 6.7, 7.8, 8.6], "RPBE": [-0.64, 0.63, 6.5, 7.7, 8.5], "bonds_at_the_saddle": "C–H 1.79 Å", "log10_prefactor": 13.2}, {"step": "C2H2* → C2H2(g)", "times": "8", "rev-vdW-DF2": [1.75, 1.75, -1.6, 1.5, 3.7], "r²SCAN+rVV10": [1.64, 1.64, -0.4, 2.5, 4.6], "optB88-vdW": [1.84, 1.84, -2.5, 0.8, 3.1], "RPBE": [1.39, 1.39, 2.2, 4.7, 6.4], "log10_prefactor": 17.0}]}]}, "competing_reactions": {"fastest_steps_of_each_reactant_and_ligand": {"Ru(tmm)(CO)3*": [{"step": "Ru(tmm)(CO)3* → Ru(CO)3* + tmm*", "values": "as above"}, {"step": "Ru(tmm)(CO)3* → Ru(tmm)(CO)2* + CO*", "note": "Its top is the highest of several saddles.", "rev-vdW-DF2": [-1.54, 0.36, 8.5, 9.1, 9.5], "r²SCAN+rVV10": [-1.4, 0.45, 7.6, 8.4, 8.9], "optB88-vdW": [-1.54, 0.46, 7.5, 8.2, 8.8], "RPBE": [-1.54, 0.76, 4.3, 5.6, 6.6], "bonds_at_the_saddle": "Ru–C 2.58 Å", "log10_prefactor": 12.3}, {"step": "Ru(tmm)(CO)3* → Ru(tmm)(CO)3(g)", "rev-vdW-DF2": [1.53, 1.53, 1.8, 4.6, 6.5], "r²SCAN+rVV10": [1.53, 1.53, 1.8, 4.6, 6.5], "optB88-vdW": [1.71, 1.71, 0.0, 3.1, 5.2], "RPBE": [0.26, 0.26, 13.0, 13.1, 13.1], "log10_prefactor": 18.1}], "Al(CH3)3*": [{"step": "Al(CH3)3* → Al(CH3)3(g)", "rev-vdW-DF2": [1.49, 1.49, 3.7, 6.3, 8.1], "r²SCAN+rVV10": [1.71, 1.71, 1.4, 4.4, 6.5], "optB88-vdW": [1.47, 1.47, 3.9, 6.5, 8.2], "RPBE": [0.55, 0.55, 13.0, 13.1, 13.1], "log10_prefactor": 19.4}, {"step": "Al(CH3)3* → Al(CH3)2* + CH3*", "values": "as above"}], "H2*": [{"step": "H2* → H2(g)", "rev-vdW-DF2": [0.05, 0.05, 11.7, 11.7, 11.6], "r²SCAN+rVV10": [0.04, 0.04, 11.8, 11.7, 11.6], "optB88-vdW": [0.06, 0.06, 11.6, 11.6, 11.5], "RPBE": [-0.01, 0.0, 12.3, 12.1, 12.0], "log10_prefactor": 12.1}, {"step": "H2* → 2 H*", "values": "as above"}], "tmm*": [{"step": "tmm* → CH2C(CH)CH2* + H*", "values": "as above"}], "CO*": [{"step": "CO* → CO(g)", "values": "as above"}, {"step": "CO* → C* + O*", "rev-vdW-DF2": [-0.47, 0.68, 4.5, 5.7, 6.5], "r²SCAN+rVV10": [-0.29, 0.87, 2.5, 4.0, 5.1], "optB88-vdW": [-0.59, 0.61, 5.3, 6.3, 7.0], "RPBE": [-0.27, 1.0, 1.1, 2.9, 4.1], "bonds_at_the_saddle": "C–O 2.13 Å", "log10_prefactor": 11.7}], "CH3*": [{"step": "CH3* → CH2* + H*", "rev-vdW-DF2": [0.78, 1.94, -7.1, -3.8, -1.4], "r²SCAN+rVV10": [1.02, 2.0, -7.7, -4.3, -1.8], "optB88-vdW": [0.7, 2.04, -8.2, -4.7, -2.2], "RPBE": [0.83, 2.09, -8.7, -5.1, -2.5], "bonds_at_the_saddle": "C–H 1.45 Å", "log10_prefactor": 13.3}, {"step": "CH3* → CH3(g)", "values": "as above"}]}, "the_precursor_alone": {"about": "One dose and purge of the precursor on the clean face at 400 °C, in rev-vdW-DF2's simulation.", "gases_given_off_less_taken_up_per_nm2": {"CO(g)": 3.6, "Ru(tmm)(CO)3(g)": -2.0, "H2(g)": 0.6, "C2H2(g)": 0.041, "CH3C(CH2)CH3(g)": 0.018, "CH3CCH(g)": 0.0053}, "left_on_each_nm2": {"tmm*": 1.2, "Ru(CO)2*": 1.1, "CH2C(C)CH2*": 0.47, "CH2C(CH)CH2*": 0.18}, "one_of_its_routes": "Ru(tmm)(CO)3(g) → Ru(CO)2* + tmm* + CO(g)", "steps": [{"step": "Ru(tmm)(CO)3(g) → Ru(tmm)(CO)3*", "values": "as above"}, {"step": "Ru(tmm)(CO)3* → Ru(CO)3* + tmm*", "values": "as above"}, {"step": "Ru(CO)3* → Ru(CO)2* + CO*", "values": "as above"}, {"step": "CO* → CO(g)", "values": "as above"}]}, "by_thermodynamics": {"about": "Each reactant's most favourable overall reaction by itself or with the film, whatever its rate, among the calculated solids and this network's gases, by rev-vdW-DF2's free energy at 300 °C.", "Ru(tmm)(CO)3": {"reaction": "2 RuAl(s) + Ru(tmm)(CO)3(g) → Al2O3(s) + 3 Ru(s) + 11/2 C(s) + 3/2 CH4(g)", "electronic energy, and free energy at 200, 300 and 400 °C with each gas at 1 bar, in eV": {"rev-vdW-DF2": [-11.11, -10.55, -10.43, -10.3], "r²SCAN+rVV10": [-11.76, -11.2, -11.08, -10.95], "optB88-vdW": [-11.56, -11.0, -10.88, -10.75], "RPBE": [-7.97, -7.41, -7.29, -7.16]}, "agreement": "The functionals agree on the sign at 300 °C, where they differ by up to 3.79 eV, or 38% of its mean size."}, "Al(CH3)3": {"reaction": "2 RuAl(s) + Al(CH3)3(g) → Ru2Al3(s) + 3/4 C(s) + 9/4 CH4(g)", "electronic energy, and free energy at 200, 300 and 400 °C with each gas at 1 bar, in eV": {"rev-vdW-DF2": [-2.11, -2.4, -2.47, -2.52], "r²SCAN+rVV10": [-2.29, -2.58, -2.64, -2.7], "optB88-vdW": [-1.95, -2.24, -2.3, -2.36], "RPBE": [-1.98, -2.27, -2.34, -2.4]}, "agreement": "The functionals agree on the sign at 300 °C, where they differ by up to 0.34 eV, or 14% of its mean size."}, "H2": "none"}, "decomposition_in_the_gas": {"method": "Single points in Gaussian bases in our DFT code, on PBE0-D3(BJ) structures, for the single steps that a search with the learned potential OrbMol-v2 found likeliest. Saddles have transition-state theory's rates, and bonds that break without one a ceiling, from rejoining at every collision. The rates are for 10 Pa of the vapour in 100 Pa of N2, and are forward ones alone, so less is lost where the products rejoin. Surfaces, chains and routes of several steps aren't counted, and can be far faster. Against 5 measured rates of silanes' and aluminium alkyls' eliminations at high pressure, the rates were off by a mean factor of 18.1 in ωB97M-V, 19.8 in PBE0-D3(BJ) and 86.0 in r²SCAN-D4. As free-energy barriers, in ωB97M-V, 8 differences between them of over 0.2 eV (0.68 on average) were 29% off, and 100% had the right sign. So ωB97M-V missed our pass mark (tenfold, with differences under 50% off and 85% right in sign). No transition metal's rate was checked, nor the slowing at low pressure. These rates aren't in the simulation.", "Ru(tmm)(CO)3": {"fastest_at_400_°C": "Ru(tmm)(CO)3 → Ru(tmm)(CO)2 + CO", "log10 of a ceiling on the calculated channels' forward rate per second at 200, 300 and 400 °C": {"ωB97M-V": [-0.9, 2.5, 4.6], "PBE0-D3(BJ)": [-3.2, 0.6, 3.2], "r²SCAN-D4": [-3.7, 0.2, 2.9], "ωB97M(2)": [-2.6, 1.1, 3.6], "CCSD(T)": [-1.5, 2.0, 4.3]}}, "Al(CH3)3": {"fastest_at_400_°C": "Al(CH3)3 → Al(CH3)2 + CH3", "log10 of a ceiling on the calculated channels' forward rate per second at 200, 300 and 400 °C": {"ωB97M-V": [-21.6, -14.8, -9.9], "PBE0-D3(BJ)": [-18.9, -12.6, -8.1], "r²SCAN-D4": [-17.6, -11.4, -7.1], "ωB97M(2)": [-21.1, -14.3, -9.6], "CCSD(T)": [-20.3, -13.7, -9.0]}}, "H2": {"fastest_at_400_°C": "H2 → 2 H", "log10 of a ceiling on the calculated channels' forward rate per second at 200, 300 and 400 °C": {"ωB97M-V": [-39.8, -31.6, -25.8], "PBE0-D3(BJ)": [-38.0, -30.1, -24.5], "r²SCAN-D4": [-39.4, -31.3, -25.6], "ωB97M(2)": [-39.8, -31.6, -25.8], "CCSD(T)": [-40.2, -31.9, -26.1]}}}}, "simulated_growth": {"about": "Simulated every 25 °C. Growth is the metal's atoms a nm² in the last cycle, and counts from 0.15. It's unlimited, as in chemical vapour deposition, if it's over 30 or if a dose of the precursor by itself still deposits over a quarter as much after 200 to 1,900 s of it, on the shared steps, which lack any traps or routes that this cycle's add. That deposit may then still be changing, by tenfold or more. What one reactant deposits otherwise is named at about that share, and etching is a net loss of the metal. Such rates assume an endless supply of gas. Self-limited growth needn't be saturated, since the cycle may clear the residues that stop a reactant by itself. A window is where growth is self-limited, the metal's share of the deposit is within 9 at.% of the film's, the precursor doesn't go on depositing with its residues, and no foreign solid is named. One is named only if it's favoured at the end of every dose (in unlimited growth, of the precursor's), among the elements and the incomplete set of compounds, nearly all binary, that were calculated. The face also has to hold over one atom a nm² of each of its foreign elements, even if only in whole ligands, so a solid may be favoured within a window too. Of several, the one that gains most for each of its atoms is named, though another may be more stable. All four functionals put every checked deposition from a halide, a carbonyl or RuO4 too far uphill, by about half of its enthalpy's mean size, so a lack of growth, or etching, may be false even where they agree.", "doubt": "Any metal from the precursor by itself grows at this compound face's rates, though it would soon cover the face, so such growth may be false. The precursor's carbon has no sink in the model's main runs, so any that stays shuts the face, and limits the growth by assumption. A lack of deposition by the precursor alone, or a window's upper end, is therefore no sign that it's stable. In the other limit, if its carbon can also become graphite with no barrier, which may be too easy, the precursor alone first goes on depositing at 400 °C in rev-vdW-DF2. Only bare C atoms and chains become graphite, so any other fragments can jam the face, and delay that by over 100 K.", "rev-vdW-DF2": {"outcomes": {"50 to 325 °C": "no growth of RuAl, with solid C favoured", "350 °C": "no growth of RuAl, with solid C favoured; the co-reactant by itself, from the clean face, goes on depositing its own metal", "375 to 650 °C": "unlimited growth, off the film's composition, with solid C favoured; the co-reactant by itself, from the clean face, goes on depositing its own metal"}, "°C": [100, 150, 200, 250, 300, 350, 400], "Ru in a cycle": [0, 0, 0, 0.015, 0.011, 0.1, 0.79], "Al in a cycle": [0, 0, 0, 0.032, 0.027, 0.35, 3.2], "Ru from the precursor alone, with no sink for its carbon": [0, 0, 0, 0, 0.0059, 0.022, 0.25], "Ru from the precursor alone, if its residues can form solids, and its carbon graphite, with no barrier": [0, 0, 0, 0, 0.0059, 0.023, 0.21], "atoms from Al(CH3)3 alone, in one dose after a long exposure of the clean face": [0, 0, 0.0089, 0, 0.03, 0.36, 3.6], "still_changing_in_the_last_cycle": "250 and 300 °C", "C left in broken ligands by its first dose": [0, 0.0054, 0.028, 0.059, 0.18, 0.76, 2.7], "at_350_°C_where_the_cycles_give_no_growth": {"left_on_each_nm2": {"Ru(CO)2*": 3.1, "Al*": 2.5, "CHCC*": 0.39}, "most_limiting_step": "Ru(tmm)(CO)2* → Ru(tmm)(CO)* + CO*, in the dose and purge of Ru(tmm)(CO)3. Its barrier on the bare face is 1.44 eV. Made ten times faster both ways, it raises the growth a few cycles later from 0.1 to 0.36, the most of 33 tried that pile up no residue. Over the last 20 of 200 more cycles the mean growth is 0.22 with that haste, and 0.1 without."}}, "r²SCAN+rVV10": {"outcomes": {"50 to 250 °C": "no growth of RuAl, with solid C favoured", "275 to 300 °C": "no growth of RuAl, with solid C favoured; the co-reactant by itself, from the clean face, goes on depositing its own metal", "325 °C": "the cycles deposit an excess of the co-reactant's metal, with solid C favoured; the co-reactant by itself, from the clean face, goes on depositing its own metal", "350 to 375 °C": "growth, off the film's composition, with solid C favoured; the co-reactant by itself, from the clean face, goes on depositing its own metal", "400 to 425 °C": "the cycles deposit an excess of the co-reactant's metal, off the film's composition, with solid C favoured; the co-reactant by itself, from the clean face, goes on depositing its own metal", "450 to 650 °C": "unlimited growth, off the film's composition, with solid C favoured; the co-reactant by itself, from the clean face, goes on depositing its own metal"}, "°C": [100, 150, 200, 250, 300, 350, 400], "Ru in a cycle": [0, 0, 0, 0, 0.03, 0.24, 0.79], "Al in a cycle": [0, 0, 0, 0.029, 0.56, 8.1, 66], "Ru from the precursor alone, with no sink for its carbon": [0, 0, 0, 0, 0, 0.021, 0.085], "Ru from the precursor alone, if its residues can form solids, and its carbon graphite, with no barrier": [0, 0, 0, 0, 0, 0.021, 0.061], "atoms from Al(CH3)3 alone, in one dose after a long exposure of the clean face": [0, 0, 0.0057, 0.021, 0.77, 8.5, 66], "still_changing_in_the_last_cycle": "275 °C", "where_the_layer_swings_from_cycle_to_cycle_so_that_the_last_ones'_mean_is_given": "425 °C", "C left in broken ligands by its first dose": [0, 0, 0.011, 0.023, 0.052, 0.19, 0.83], "at_300_°C_where_the_cycles_give_no_growth": {"left_on_each_nm2": {"Al*": 5.8, "CHCC*": 2.1, "CH2C(C)CH2*": 0.82, "Ru(CO)3*": 0.47}, "most_limiting_step": "None was confirmed. Making Ru(CO)3* → Ru(CO)2* + CO* ten times faster both ways raises the growth a few cycles later from 0.03 to 0.052, the most of 20 tried that pile up no residue, but that gain fades. Over the last 20 of 200 more cycles the mean growth is 0.033 with that haste, and 0.029 without. No other step was followed so long."}}, "optB88-vdW": {"outcomes": {"50 to 325 °C": "no growth of RuAl, with solid C favoured", "350 °C": "no growth of RuAl, with solid C favoured; the co-reactant by itself, from the clean face, goes on depositing its own metal", "375 to 400 °C": "growth, off the film's composition, with solid C favoured; the co-reactant by itself, from the clean face, goes on depositing its own metal", "425 to 450 °C": "unlimited growth, off the film's composition, with solid C favoured; the co-reactant by itself, from the clean face, goes on depositing its own metal", "475 °C": "unlimited growth, off the film's composition, with solid C favoured; a dose converts or removes nearly all of the main solid within reach, so the amounts may depend on that assumed depth; the co-reactant by itself, from the clean face, goes on depositing its own metal", "500 to 650 °C": "unlimited growth, off the film's composition, with solid C favoured; the co-reactant by itself, from the clean face, goes on depositing its own metal"}, "°C": [100, 150, 200, 250, 300, 350, 400], "Ru in a cycle": [0, 0, 0, 0, 0.014, 0.055, 0.53], "Al in a cycle": [0, 0, 0, 0.039, 0.037, 0.22, 2.6], "Ru from the precursor alone, with no sink for its carbon": [0, 0, 0, 0.029, 0, 0.012, 0.076], "Ru from the precursor alone, if its residues can form solids, and its carbon graphite, with no barrier": [0, 0, 0, 0.029, 0, 0.013, 0.098], "atoms from Al(CH3)3 alone, in one dose after a long exposure of the clean face": [0, 0, 0.0087, 0, 0.0082, 0.28, 2.8], "still_changing_in_the_last_cycle": "250 and 300 to 325 °C", "C left in broken ligands by its first dose": [0, 0, 0.036, 0.091, 0.2, 0.6, 2.3], "at_350_°C_where_the_cycles_give_no_growth": {"left_on_each_nm2": {"Al*": 5.0, "CHCC*": 4.3, "Ru(CO)2*": 0.48, "tmm*": 0.051}, "most_limiting_step": "H2* → 2 H*, in the dose and purge of H2. Its barrier on the bare face is 0.91 eV. Made ten times faster both ways, it raises the growth a few cycles later from 0.055 to 0.11, the most of 27 tried that pile up no residue. Over the last 20 of 200 more cycles the mean growth is 0.12 with that haste, and 0.055 without."}}, "RPBE": {"outcomes": {"50 to 375 °C": "no growth of RuAl, with solid C favoured", "400 to 475 °C": "no growth of RuAl, with solid C favoured; the co-reactant by itself, from the clean face, goes on depositing its own metal", "500 to 575 °C": "unlimited growth, off the film's composition, with solid C favoured; the co-reactant by itself, from the clean face, goes on depositing its own metal", "600 to 650 °C": "unlimited growth, off the film's composition; the co-reactant by itself, from the clean face, goes on depositing its own metal"}, "°C": [100, 150, 200, 250, 300, 350, 400], "Ru in a cycle": [0, 0, 0, 0, 0, 0, 0], "Al in a cycle": [0, 0, 0, 0.018, 0.038, 0.048, 0.12], "Ru from the precursor alone, with no sink for its carbon": [0, 0, 0, 0, 0, 0, 0], "Ru from the precursor alone, if its residues can form solids, and its carbon graphite, with no barrier": [0, 0, 0, 0, 0, 0, 0], "atoms from Al(CH3)3 alone, in one dose after a long exposure of the clean face": [0, 0, 0, 0.021, 0.059, 0.11, 0.18], "still_changing_in_the_last_cycle": "400 to 450 °C", "C left in broken ligands by its first dose": [0, 0, 0, 0.013, 0.026, 0.07, 0.26], "at_400_°C_where_the_cycles_give_no_growth": {"left_on_each_nm2": {"Ru(CO)2*": 2.3, "Al*": 1.4, "Ru(CO)*": 0.35, "CHCC*": 0.23}, "most_limiting_step": "None was confirmed. Making Ru(CO)2* → Ru(CO)* + CO* ten times faster both ways raises the growth a few cycles later from 0.0014 to 0.0028, the most of 1 tried that pile up no residue, but that gain fades. Over the last 20 of 200 more cycles the mean growth is 0.011 with that haste, and 0.009 without. No other step was followed so long."}}, "rev-vdW-DF2, if every adsorbate crowds every other": {"50 to 325 °C": "no growth of RuAl, with solid C favoured", "350 to 375 °C": "no growth of RuAl, with solid C favoured; the co-reactant by itself, from the clean face, goes on depositing its own metal", "400 °C": "growth, off the film's composition, with solid C favoured; the co-reactant by itself, from the clean face, goes on depositing its own metal", "425 to 650 °C": "unlimited growth, off the film's composition, with solid C favoured; the co-reactant by itself, from the clean face, goes on depositing its own metal"}}, "one_simulated_cycle": {"about": "Cycle 81 of rev-vdW-DF2's simulation at 375 °C, on each nm². Only the largest amounts are given.", "doses": [{"dose": "Ru(tmm)(CO)3", "gases_given_off_less_taken_up": {"CO(g)": 0.82, "Ru(tmm)(CO)3(g)": -0.31, "C2H2(g)": 0.085, "H2(g)": 0.034, "CH3CCH(g)": 0.014}, "left_after_its_purge": {"Al*": 3.2, "Ru(CO)2*": 2.8, "CHCC*": 0.3, "CH2C(C)CH2*": 0.23, "tmm*": 0.19}, "change_in_solids": {"RuAl6(s)": -0.076, "Ru4Al13(s)": 0.07, "RuAl2(s)": 0.062}}, {"dose": "Al(CH3)3", "gases_given_off_less_taken_up": {"CH3(g)": 5.3, "Al(CH3)3(g)": -3.3, "AlH(CH3)2(g)": 2.2, "CO(g)": 0.035, "C2H2(g)": 0.033}, "left_after_its_purge": {"Al*": 3.8, "Ru(CO)2*": 2.8, "CHCC*": 0.87, "C2*": 0.13}, "change_in_solids": {"RuAl6(s)": 0.13, "RuAl2(s)": -0.055, "Al(s)": 0.022}}, {"dose": "H2", "gases_given_off_less_taken_up": {"H2(g)": -0.7, "C2H2(g)": 0.48, "CO(g)": 0.073, "CH3CCH(g)": 0.038, "C2H4(g)": 0.034}, "left_after_its_purge": {"Al*": 3.8, "Ru(CO)2*": 2.8, "CHCC*": 0.36, "CH2C(C)CH2*": 0.12}, "change_in_solids": {}}]}, "simulated_window_up_to_400_°C": {"rev-vdW-DF2": "none", "r²SCAN+rVV10": "none", "optB88-vdW": "none", "RPBE": "none", "agreement": "No functional has one.", "rev-vdW-DF2, if every adsorbate crowds every other": "none"}}